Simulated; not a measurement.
{"formula": "Ni3Ir2", "space_group": "R-3m", "property": "magnetocrystalline anisotropy and orbital moments", "method": {"name": "r²SCAN with spin–orbit coupling, in the projected form, by second variation, summed by tetrahedra", "program": "dft", "known_error": "On 20 ferromagnetic metals in our tests, given their measured structures and orders, it had the measured easy direction for 16 and the anisotropy constant within a factor of two for 10, but another order can reverse its sign. r²SCAN has no unique form for spins that can tilt. On 60 random magnets with small cells, in the DFT code but with smearing, older PAW data and coarser k-meshes, the spin–orbit part in its multicollinear form, which we trust less, differed from the projected form's by a median of 21%, and had the other sign for 6. In the projected form, second variation came within 10% of self-consistent runs for 56 of the 58 of those that had both."}, "notes": ["The anisotropy field is 2K/M, the magnetic hardness is √(K/μ₀M²), and the bound on the energy product is for a coercivity as large as that field.", "With so heavy an element, second variation can be a third off a self-consistent result.", "The anisotropy is for 0 K, and includes the dipolar energy. We haven't tested the orbital moments against measurements.", "An element's sites are numbered as they come in the structure.", "The remaining notes are on the crystal's structure and ground state.", "r²SCAN can give a metal moments that are too large, or that the real one lacks, and can choose the wrong order."], "structure": {"cell": {"a": 2.631, "c": 31.076}, "sites": [["Ni", "3a", 0, 0, 0], ["Ni", "6c", 0, 0, 0.1979], ["Ir", "6c", 0, 0, 0.4011]], "relaxed_in": "r²SCAN", "starting_structure": "a calculated one from the Alexandria database"}, "values": {"anisotropy_constant_MJ_per_m3": 12.7, "anisotropy_energy_meV_per_magnetic_atom": 1.6, "easy_axis": "c", "direction_is_clear_of_the_k_point_error": true, "anisotropy_field_T": 48, "magnetic_hardness_parameter": 6.03, "bound_on_the_energy_product_kJ_per_m3": 88, "spin_magnetisation_T": 0.66, "orbital_moments_μB": {"spins along c": {"Ni1": 0.07, "Ni2": 0.067, "Ir": 0.014}, "spins along a": {"Ni1": 0.031, "Ni2": 0.044, "Ir": 0.093}}}, "ground_state": {"method": "r²SCAN", "program": "dft", "energy_above_hull_meV_per_atom": 58, "magnetic_order": "ferromagnetic"}, "notes_on_the_results": {"notes": ["Spin–orbit coupling is added to the collinear state by second variation. In r²SCAN the spin moments within atomic spheres are Ni1 0.93, Ni2 0.96, Ir 0.45 μB. The magnetic atoms are taken to be those of Ni1 and Ni2.", "The easy axis is c. Spins at right angles to it, along a, cost 1.65 meV per magnetic atom more, so K = 12.74 MJ/m³, to within about 0.64 from the k-points and how they are summed.", "In meV per magnetic atom, the energy along a less that along c is made of +1.76 from spin–orbit coupling in second variation with smearing, −0.11 from removing the smearing and +0.00 from the dipolar fields between the atoms (without a sample's shape). Half the change in each element's spin–orbit energy is Ni +0.07, Ir +1.71. That splits what two elements cause together equally between them, and would add up to the first part if second order were exact.", "Orbital moments are means over a site's atoms, projected on orthogonalised (Löwdin) atomic orbitals, in second variation, and positive where parallel to the atom's spin.", "The dipolar part is summed over the spin density of the run without spin–orbit coupling. It leaves out each atom's field on itself, taking an atom to be all the points that lie nearest to it.", "In its projected form, r²SCAN sees the spin density only along the direction that is being tested, so a tilt of the spins away from that direction has no exchange field.", "The finest k-mesh has 18,225 points. The directions' energies are summed on it by tetrahedra, which have no smearing but converge more slowly with the k-mesh. The density, the spin and orbital moments and the elements' shares have a Gaussian smearing of 0.1 eV. The PAW data and the cutoff, of 627 eV, are the defaults of the DFT code."]}, "run_times": {"this_property": ["r²SCAN single point (5 atoms, 675 k-points, spin-polarised): 39 s on 4 vCPUs (Intel Xeon).", "NumPy and SciPy, dipolar sum over the spin density: 5 s on 4 vCPUs (Intel Xeon).", "r²SCAN single point with force-theorem magnetic anisotropy, continued from the converged state, 2 runs (5 atoms, 675 k-points, spin-polarised): 4.7 min (5,400-point k-mesh for the non-self-consistent bands) and 12 min (18,225-point k-mesh for the non-self-consistent bands) on 4 vCPUs (Intel Xeon).", "Together these used 69 vCPU-minutes."]}}